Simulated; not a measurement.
{"material": "amorphous SiO₂/largely crystalline HfO₂ with an oxide layer of 50% Al and 50% Ge", "family": "dipole layers between amorphous silica and largely crystalline hafnia", "design": {"dopant": "Ge", "codopant": "Al", "share": 50}, "added_cations_1e14_per_cm2": {"Al": 3.63, "Ge": 3.63}, "method": "Learned potentials made this structure. NEP89 quenched the two films, and PET-MAD relaxed them, and then, with every mass set to 25 u, melted the middle of the stack at 5000 K, held it at 3200 K for 4.5 ps, cooled it to 1400 K in 9 ps and then to 100 K, and relaxed it. r²SCAN at 500 eV (PAW, Γ point, dipole correction) then relaxed it for up to 12 steps, towards 0.12 eV/Å. Atoms tagged 0 stayed where the potentials put them, and those tagged 2 moved as one body. The undoped stacks' and crystalline oxides' values were calculated beforehand in the DFT code, with the same PAW files. A threshold shift is the vacuum step of a blank, which is the same stack with a layer of HfO₂, less this stack's.", "check_against_measurements": "This method missed its check: for six elements, differences between mean shifts were 0.32 V off, where 0.25 was allowed and predicting no change gives 0.44. That supports a large change's direction, and not its size. The other quantities are unchecked. Measured with Al alone, in other stacks: +40 mV for each 10¹⁴/cm² (Suarez-Segovia et al., IEEE Electron Device Letters), and +0.12 V for 0.56 nm of its oxide (Zheng et al., IEEE Transactions on Electron Devices, 2022). No measured shift was compared for Ge.", "limits": "There is no silicon channel, gate metal or fixed charge, and the layer was put at the interface by hand. The potentials have no explicit long-range electrostatics. PET-MAD's energies favour large dipoles more than r²SCAN's do, so it probably exaggerates differences between layers. The slab's free faces can set its gap. The melt's height is fixed by an assumed volume for each oxide, which the added thickness mostly repeats.", "note": "This is one small glass. Its step scatters from glass to glass by 0.6 to 1.2 V, depending on the layer, so only the mean of many is a prediction. A state's shares are as the DFT code divides it among the atoms, and another division would give other shares.", "zero_of_the_shifts": "The blank only adds HfO₂ to HfO₂, which should shift nothing, yet its vacuum step lies 0.26 ± 0.05 V from that of the stack with no layer, for an unknown cause. So the zero of these shifts is unsure by about that much, and those from the blank were mostly more negative than the measured ones.", "threshold_shift_of_all_cells_V": {"mean": 0.237, "standard_error": 0.084, "cells": 124, "mean_from_the_stack_with_no_layer": 0.502}, "r2SCAN": {"vacuum_step_hafnia_less_silica_eV": -2.586, "slab_gap_eV": 3.941, "highest_filled_state_shares": {"O": 0.96, "Si": 0.04, "Hf": 0.0, "Al": 0.0, "Ge": 0.0}, "lowest_empty_state_shares": {"O": 0.4, "Si": 0.0, "Hf": 0.59, "Al": 0.0, "Ge": 0.0}, "threshold_shift_V": 0.729, "largest_force_left_eV_per_angstrom": 0.084, "dopants": {"Al": {"effective_coordination_number": 4.44, "oxygen_bond_angstrom": 1.805, "share_of_its_oxygens_on_Si": 0.28, "share_of_its_oxygens_on_Hf": 0.78}, "Ge": {"effective_coordination_number": 4.19, "oxygen_bond_angstrom": 1.773, "share_of_its_oxygens_on_Si": 0.36, "share_of_its_oxygens_on_Hf": 0.43}}, "Si_O_Si_bridges": 41, "oxygens_on_one_Si": 14, "O_O_bonds": 0}, "structure_from_the_learned_potentials": {"cell_angstrom": [10.5, 10.5, 29.0], "elements": "O O Si O Si O O O O O Si Si O O O O O O O Si O O Si O O O O O Si O O O O Si O Si O Si O O Si O O O Si O O O Si O Si Si Si Si Si O O O O O O O O O Si Si Si Si O Si O Si Hf O O O Hf Hf O O O O O O Hf Hf O O O O O O O O O O O O O O O Hf Hf O O Hf Hf O O Hf Hf O O O Hf O O Hf Hf Hf O Hf O O O O O Hf O O Hf Hf O Hf O O O O Hf Hf O O Hf Hf O Al Al Al O O Al O O O O Ge O O Ge Ge O O O O O Ge", "tags": "0001001101111000001110110011010100000101011001001011111111001111100000001122122121212221211112212222221121111222212211221121211222112111121211121111111111111111111111", "positions_angstrom": [[3.497, 2.172, 6.303], [4.709, 10.22, 8.63], [0.591, 2.062, 8.665], [7.421, 2.586, 9.242], [2.102, 1.363, 6.313], [1.678, 7.81, 5.205], [0.96, 1.813, 10.214], [5.212, 4.477, 12.963], [9.574, 1.588, 8.321], [8.483, 0.737, 10.678], [6.045, 3.384, 9.164], [1.275, 7.362, 14.939], [5.396, 3.797, 10.55], [1.025, 2.388, 5.647], [9.637, 4.157, 6.396], [4.038, 8.484, 5.857], [7.383, 0.137, 8.272], [5.687, 0.768, 6.463], [6.962, 5.662, 15.491], [5.421, 5.118, 11.491], [10.371, 6.59, 14.935], [10.448, 8.305, 8.938], [4.664, 10.227, 10.242], [9.496, 6.238, 10.595], [1.365, 6.654, 7.585], [8.922, 6.267, 8.016], [7.928, 7.888, 9.96], [2.286, 7.63, 9.848], [2.509, 8.99, 5.963], [9.475, 9.815, 17.948], [2.26, 10.498, 5.438], [3.488, 0.781, 10.572], [4.19, 7.248, 8.233], [8.236, 1.189, 9.14], [9.948, 6.637, 5.67], [6.011, 10.142, 7.604], [7.526, 5.428, 5.976], [3.894, 7.368, 9.865], [5.747, 3.474, 6.377], [8.289, 8.446, 15.082], [4.978, 2.168, 6.917], [8.396, 7.547, 12.662], [1.102, 0.577, 16.798], [4.911, 2.234, 8.56], [9.001, 5.64, 6.524], [6.873, 5.831, 11.412], [5.216, 6.1, 6.338], [1.629, 1.094, 7.861], [2.059, 1.153, 11.195], [0.963, 3.523, 8.024], [7.605, 8.619, 13.579], [9.275, 7.213, 9.264], [10.074, 0.602, 17.124], [7.301, 0.671, 11.819], [8.103, 6.842, 11.251], [4.314, 6.113, 10.803], [3.881, 10.027, 15.863], [2.243, 2.325, 12.321], [6.573, 4.87, 8.43], [2.074, 9.091, 7.515], [6.544, 2.617, 15.14], [5.992, 0.184, 10.998], [1.268, 8.345, 13.637], [7.776, 10.095, 12.943], [2.154, 9.634, 13.283], [6.244, 4.941, 6.823], [4.938, 7.596, 6.865], [1.471, 7.997, 8.511], [6.199, 8.6, 7.137], [1.042, 6.544, 5.986], [1.518, 5.007, 5.703], [0.704, 3.779, 6.422], [2.487, 8.459, 19.734], [3.128, 6.875, 18.931], [6.303, 6.572, 21.98], [9.803, 4.049, 21.79], [6.457, 0.874, 19.504], [8.052, 5.457, 22.272], [8.048, 9.336, 23.726], [8.339, 0.24, 20.164], [6.302, 4.048, 21.788], [6.756, 1.12, 17.424], [2.802, 6.571, 21.982], [1.131, 5.634, 20.241], [4.552, 5.458, 22.272], [1.051, 0.209, 22.258], [8.055, 6.897, 23.792], [6.194, 10.037, 15.375], [9.801, 1.328, 21.972], [7.857, 5.635, 20.081], [9.994, 4.163, 19.082], [7.706, 7.664, 17.349], [6.061, 8.137, 13.631], [4.55, 9.337, 23.73], [4.552, 6.896, 23.795], [2.137, 2.934, 19.392], [6.299, 9.3, 21.776], [4.55, 4.083, 23.741], [9.802, 6.574, 21.97], [4.55, 1.641, 23.787], [9.802, 9.303, 21.774], [6.303, 8.046, 23.363], [8.721, 6.483, 15.955], [2.775, 9.878, 18.411], [2.802, 9.298, 21.776], [8.035, 2.737, 16.464], [9.714, 2.346, 19.939], [7.074, 3.811, 17.709], [6.43, 9.44, 18.567], [1.051, 5.457, 22.271], [9.802, 8.045, 23.357], [1.053, 4.083, 23.743], [1.051, 1.64, 23.789], [9.388, 4.202, 16.114], [2.802, 8.046, 23.363], [2.801, 1.324, 21.971], [4.587, 5.07, 20.189], [5.146, 1.214, 15.985], [9.802, 2.79, 23.37], [6.302, 2.79, 23.368], [0.566, 0.433, 20.097], [9.819, 6.354, 19.623], [8.05, 4.083, 23.744], [7.747, 2.62, 19.983], [2.8, 4.047, 21.787], [5.132, 2.485, 19.381], [4.502, 8.661, 10.607], [4.55, 0.208, 22.256], [1.047, 6.896, 23.792], [6.301, 1.324, 21.974], [7.643, 9.645, 16.752], [3.292, 1.405, 19.066], [8.051, 1.641, 23.791], [6.83, 7.587, 19.148], [0.564, 8.161, 19.666], [3.762, 1.761, 17.223], [3.713, 9.188, 13.405], [1.05, 9.336, 23.729], [2.751, 4.862, 19.415], [8.052, 0.211, 22.257], [8.62, 8.035, 19.823], [4.598, 0.184, 20.167], [6.355, 4.167, 19.505], [2.802, 2.79, 23.366], [1.768, 4.714, 17.33], [2.308, 9.813, 16.66], [5.828, 2.934, 13.513], [10.49, 4.54, 17.436], [9.908, 6.25, 17.644], [2.409, 6.165, 14.817], [9.776, 9.528, 19.822], [4.781, 7.537, 15.993], [4.378, 1.943, 14.155], [1.607, 8.295, 16.208], [5.862, 6.052, 18.183], [2.671, 4.753, 15.784], [2.056, 3.298, 15.017], [1.931, 0.431, 14.312], [4.854, 8.832, 14.755], [5.529, 6.004, 16.414], [1.615, 10.234, 11.871], [6.925, 2.068, 12.504], [8.921, 0.713, 15.948], [4.348, 4.677, 16.278], [9.659, 1.979, 17.924], [2.608, 2.023, 13.98]]}, "structure_after_r2SCAN": {"cell_angstrom": [10.5, 10.5, 29.0], "elements": "O O Si O Si O O O O O Si Si O O O O O O O Si O O Si O O O O O Si O O O O Si O Si O Si O O Si O O O Si O O O Si O Si Si Si Si Si O O O O O O O O O Si Si Si Si O Si O Si Hf O O O Hf Hf O O O O O O Hf Hf O O O O O O O O O O O O O O O Hf Hf O O Hf Hf O O Hf Hf O O O Hf O O Hf Hf Hf O Hf O O O O O Hf O O Hf Hf O Hf O O O O Hf Hf O O Hf Hf O Al Al Al O O Al O O O O Ge O O Ge Ge O O O O O Ge", "tags": "0001001101111000001110110011010100000101011001001011111111001111100000001122122121212221211112212222221121111222212211221121211222112111121211121111111111111111111111", "positions_angstrom": [[3.497, 2.172, 6.303], [4.709, 10.22, 8.63], [0.591, 2.062, 8.665], [7.416, 2.588, 9.23], [2.102, 1.363, 6.313], [1.678, 7.81, 5.205], [0.941, 1.917, 10.218], [5.159, 4.602, 12.94], [9.574, 1.588, 8.321], [8.429, 0.794, 10.706], [6.043, 3.391, 9.155], [1.077, 7.724, 15.079], [5.403, 3.83, 10.542], [1.025, 2.388, 5.647], [9.637, 4.157, 6.396], [4.038, 8.484, 5.857], [7.383, 0.137, 8.272], [5.687, 0.768, 6.463], [6.756, 5.96, 15.593], [5.403, 5.175, 11.451], [10.194, 6.921, 15.089], [10.448, 8.305, 8.938], [4.622, 10.272, 10.238], [9.447, 6.346, 10.657], [1.365, 6.654, 7.585], [8.922, 6.267, 8.016], [7.89, 7.948, 9.915], [2.282, 7.664, 9.852], [2.509, 8.99, 5.963], [9.245, 10.176, 18.057], [2.26, 10.498, 5.438], [3.418, 0.801, 10.552], [4.19, 7.248, 8.233], [8.236, 1.189, 9.14], [9.948, 6.637, 5.67], [6.011, 10.142, 7.604], [7.526, 5.428, 5.976], [3.886, 7.415, 9.854], [5.747, 3.474, 6.377], [8.094, 8.714, 15.14], [4.978, 2.168, 6.917], [8.188, 7.696, 12.687], [0.866, 0.963, 16.865], [4.911, 2.234, 8.56], [9.001, 5.64, 6.524], [6.848, 5.895, 11.382], [5.216, 6.1, 6.338], [1.629, 1.094, 7.861], [2.047, 1.308, 11.205], [0.963, 3.523, 8.024], [7.436, 8.796, 13.61], [9.251, 7.239, 9.261], [9.844, 0.956, 17.222], [7.222, 0.8, 11.823], [8.034, 6.962, 11.253], [4.293, 6.148, 10.768], [3.695, 10.34, 15.981], [2.294, 2.537, 12.265], [6.573, 4.87, 8.43], [2.074, 9.091, 7.515], [6.399, 2.881, 15.186], [5.919, 0.291, 11.013], [1.057, 8.707, 13.786], [7.668, 10.254, 12.981], [1.986, 9.951, 13.399], [6.244, 4.941, 6.823], [4.938, 7.596, 6.865], [1.471, 7.997, 8.511], [6.199, 8.6, 7.137], [1.042, 6.544, 5.986], [1.518, 5.007, 5.703], [0.704, 3.779, 6.422], [2.209, 8.93, 19.841], [2.87, 7.337, 19.092], [6.011, 6.986, 22.09], [9.511, 4.463, 21.9], [6.196, 1.226, 19.574], [7.76, 5.87, 22.382], [7.756, 9.75, 23.836], [8.066, 0.625, 20.27], [6.011, 4.461, 21.898], [6.535, 1.458, 17.51], [2.51, 6.985, 22.091], [0.864, 6.031, 20.347], [4.26, 5.871, 22.382], [0.759, 0.623, 22.368], [7.764, 7.311, 23.902], [5.998, 10.344, 15.451], [9.51, 1.742, 22.082], [7.582, 6.028, 20.182], [9.757, 4.525, 19.187], [7.483, 8.0, 17.427], [5.876, 8.396, 13.731], [4.258, 9.75, 23.839], [4.26, 7.31, 23.905], [1.942, 3.367, 19.444], [6.007, 9.714, 21.886], [4.258, 4.497, 23.851], [9.51, 6.988, 22.08], [4.258, 2.055, 23.896], [9.51, 9.717, 21.884], [6.011, 8.46, 23.472], [8.51, 6.799, 16.052], [2.503, 10.309, 18.493], [2.51, 9.711, 21.885], [7.814, 3.086, 16.564], [9.425, 2.726, 20.039], [6.824, 4.135, 17.805], [6.188, 9.798, 18.641], [0.759, 5.871, 22.38], [9.51, 8.458, 23.467], [0.761, 4.497, 23.852], [0.76, 2.054, 23.898], [9.17, 4.557, 16.241], [2.51, 8.46, 23.473], [2.509, 1.738, 22.08], [4.31, 5.453, 20.29], [4.946, 1.524, 16.056], [9.51, 3.204, 23.48], [6.01, 3.203, 23.478], [0.289, 0.826, 20.217], [9.56, 6.752, 19.731], [7.759, 4.496, 23.854], [7.473, 3.006, 20.095], [2.508, 4.461, 21.897], [4.894, 2.852, 19.448], [4.481, 8.706, 10.625], [4.258, 0.622, 22.366], [0.755, 7.31, 23.902], [6.01, 1.738, 22.084], [7.441, 9.974, 16.801], [3.061, 1.825, 19.107], [7.76, 2.055, 23.9], [6.584, 7.944, 19.19], [0.297, 8.565, 19.808], [3.552, 2.125, 17.266], [3.537, 9.483, 13.52], [0.758, 9.749, 23.838], [2.491, 5.308, 19.491], [7.76, 0.624, 22.367], [8.347, 8.423, 19.923], [4.316, 0.568, 20.262], [6.089, 4.546, 19.587], [2.51, 3.204, 23.476], [1.543, 5.087, 17.375], [2.092, 10.209, 16.732], [5.751, 3.079, 13.521], [10.269, 4.916, 17.551], [9.673, 6.619, 17.767], [2.228, 6.548, 14.931], [9.494, 9.911, 19.929], [4.585, 7.857, 16.097], [4.252, 2.196, 14.202], [1.382, 8.671, 16.348], [5.606, 6.382, 18.265], [2.464, 5.091, 15.827], [1.931, 3.668, 14.945], [1.774, 0.789, 14.382], [4.679, 9.129, 14.847], [5.313, 6.318, 16.488], [1.5, 10.48, 11.959], [6.84, 2.188, 12.528], [8.702, 1.046, 16.04], [4.126, 5.002, 16.369], [9.398, 2.318, 18.037], [2.496, 2.344, 13.964]]}, "run_times": ["melt and quench of 2 cells with the learned potential PET-MAD, 64 runs (166 atoms): 2,075 to 5,449 s each on 4 vCPUs (AMD EPYC, Intel Xeon).", "r²SCAN relaxation, 128 runs (166 atoms): 101 to 726 s each on 16 vCPUs (AMD EPYC, Intel Xeon).", "HSE06 single point, 4 runs (166 atoms): 355 to 490 s each on 16 vCPUs (AMD EPYC)."]}